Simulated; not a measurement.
{"material": "amorphous Ga₀.₇Ba₀.₃O₁.₃₅ on 4H-SiC", "family": "amorphous insulators on GaN and silicon carbide", "design": {"channel": "4H-SiC", "host": "Ga", "guest": "Ba", "share": 0.3, "nitrogen": 0}, "what": "one periodic stack of amorphous Ga₀.₇Ba₀.₃O₁.₃₅ and 4H-SiC(0001), with two interfaces", "formula": "Ba13Ga30C120H24O70Si120", "method": "Quenched from the melt with the learned potential PET-MAD, and partly relaxed in r²SCAN with the channel's inner planes held. The barriers use this stack's line-up, HSE06 edges for the channel, and dielectric-dependent PBE0 edges for the vibrating glass. The channel is two mirrored halves, whose backs are capped with hydrogen and face each other across a gap.", "check_against_measurements": {"summary": "Barriers for holes were compared with 18 photoemission values from three groups, mostly of simple oxides on GaN. A change of insulator within one group's values was 0.63 eV off, against 1.03 eV for predicting no change, but among the metal oxides alone it was hardly better than predicting no change. Barriers for electrons failed the same check (1.6 eV off, no better than no change), and oxynitrides, the interface's own dipole and the other properties are unchecked.", "properties": {"barrier for holes": {"bar": "missed, with an error in a change of 0.63 eV, where 0.5 was allowed and predicting no change gives 1.03", "least_change_taken_as_resolved": "0.65 eV"}}, "failed": {"barrier for electrons": "an error in a change of 1.63 eV, against a bar of 0.50 and 1.60 for predicting no change"}}, "known_limit": "Against 12 measured cases on GaN and SiC, ten of this method's conduction edges were within about 0.8 eV, as often high as low. MgO's was about 3 eV too low, and that of an oxide of Al and Ti 1.5 eV too high. So a change in the barrier for electrons between insulators was no better than predicting none.", "caveats": ["By our own rule, a cell is partly crystallised if its cations' strongest Bragg peak is over half a perfect crystal's. Glassy ones have 0.15 to 0.4 of it, and some lie between.", "The hybrid's gaps of these glasses can miss those of real films by about 2 eV either way. Silica's is 9.9 eV against a measured 8.9 (Afanas'ev and Stesmans, 2000), and MgO's barriers on GaN are 2.3 eV for holes and 0.1 for electrons, against a measured 1.2 and 2.8 (Supardan and colleagues, 2019)."], "quench_ps": 13.8, "partly_crystallised": false, "strongest_bragg_peak_of_the_cations": 0.182, "barriers_ev": {"electrons": -0.71, "holes": 2.638}, "r2scan_gap_at_one_k_point_ev": 1.361, "largest_force_left_ev_angstrom": 0.056, "structure_from_learned_potential": {"lattice_angstrom": [[9.228, 5.328, 0.0], [-9.228, 5.328, 0.0], [0.0, 0.0, 47.272]], "sites_fractional": [["Si", 0.9987, 0.5001, 0.5809], ["Si", 0.1676, 0.8378, 0.5808], ["Si", 0.9976, 0.0026, 0.5787], ["Si", 0.1611, 0.33, 0.5769], ["Si", 0.3317, 0.6645, 0.5805], ["Si", 0.3305, 0.1698, 0.5789], ["Si", 0.5021, 0.502, 0.579], ["Si", 0.6679, 0.8366, 0.5819], ["Si", 0.4969, 0.0007, 0.5796], ["Si", 0.6642, 0.3305, 0.581], ["Si", 0.8358, 0.6701, 0.5806], ["Si", 0.8294, 0.1662, 0.5802], ["C", 0.1667, 0.6691, 0.5677], ["C", 0.3316, 0.0025, 0.5663], ["C", 0.1645, 0.1661, 0.565], ["C", 0.332, 0.4994, 0.566], ["C", 0.4985, 0.8324, 0.5676], ["C", 0.4996, 0.3341, 0.5665], ["C", 0.6681, 0.6697, 0.5671], ["C", 0.8311, 0.0007, 0.5663], ["C", 0.6643, 0.1661, 0.5663], ["C", 0.8316, 0.5001, 0.5674], ["C", 0.0011, 0.8359, 0.5667], ["C", 0.9962, 0.3332, 0.5661], ["Si", 0.1667, 0.6673, 0.5271], ["Si", 0.3329, 0.0003, 0.5265], ["Si", 0.1662, 0.1661, 0.5257], ["Si", 0.3333, 0.5003, 0.5263], ["Si", 0.4999, 0.8331, 0.5271], ["Si", 0.5003, 0.3334, 0.5266], ["Si", 0.6672, 0.6676, 0.527], ["Si", 0.8324, 0.9999, 0.5266], ["Si", 0.6664, 0.1667, 0.5267], ["Si", 0.8329, 0.4998, 0.5272], ["Si", 0.0002, 0.8335, 0.5267], ["Si", 0.9986, 0.3332, 0.5264], ["C", 0.1667, 0.5, 0.5132], ["C", 0.3333, 0.8333, 0.5132], ["C", 0.1667, 1.0, 0.5132], ["C", 0.3333, 0.3333, 0.5132], ["C", 0.5, 0.6667, 0.5132], ["C", 0.5, 0.1667, 0.5132], ["C", 0.6667, 0.5, 0.5132], ["C", 0.8333, 0.8333, 0.5132], ["C", 0.6667, 1.0, 0.5132], ["C", 0.8333, 0.3333, 0.5132], ["C", 0.0, 0.6667, 0.5132], ["C", 0.0, 0.1667, 0.5132], ["Si", 0.1667, 0.5, 0.4732], ["Si", 0.3333, 0.8333, 0.4732], ["Si", 0.1667, 1.0, 0.4732], ["Si", 0.3333, 0.3333, 0.4732], ["Si", 0.5, 0.6667, 0.4732], ["Si", 0.5, 0.1667, 0.4732], ["Si", 0.6667, 0.5, 0.4732], ["Si", 0.8333, 0.8333, 0.4732], ["Si", 0.6667, 1.0, 0.4732], ["Si", 0.8333, 0.3333, 0.4732], ["Si", 0.0, 0.6667, 0.4732], ["Si", 0.0, 0.1667, 0.4732], ["C", 0.1667, 0.6667, 0.4598], ["C", 0.3333, 0.0, 0.4598], ["C", 0.1667, 0.1667, 0.4598], ["C", 0.3333, 0.5, 0.4598], ["C", 0.5, 0.8333, 0.4598], ["C", 0.5, 0.3333, 0.4598], ["C", 0.6667, 0.6667, 0.4598], ["C", 0.8333, 0.0, 0.4598], ["C", 0.6667, 0.1667, 0.4598], ["C", 0.8333, 0.5, 0.4598], ["C", 0.0, 0.8333, 0.4598], ["C", 0.0, 0.3333, 0.4598], ["Si", 0.1667, 0.6667, 0.4199], ["Si", 0.3333, 0.0, 0.4199], ["Si", 0.1667, 0.1667, 0.4199], ["Si", 0.3333, 0.5, 0.4199], ["Si", 0.5, 0.8333, 0.4199], ["Si", 0.5, 0.3333, 0.4199], ["Si", 0.6667, 0.6667, 0.4199], ["Si", 0.8333, 0.0, 0.4199], ["Si", 0.6667, 0.1667, 0.4199], ["Si", 0.8333, 0.5, 0.4199], ["Si", 0.0, 0.8333, 0.4199], ["Si", 0.0, 0.3333, 0.4199], ["C", 1.0, 0.5, 0.4067], ["C", 0.1667, 0.8333, 0.4067], ["C", 0.0, 0.0, 0.4067], ["C", 0.1667, 0.3333, 0.4067], ["C", 0.3333, 0.6667, 0.4067], ["C", 0.3333, 0.1667, 0.4067], ["C", 0.5, 0.5, 0.4067], ["C", 0.6667, 0.8333, 0.4067], ["C", 0.5, 1.0, 0.4067], ["C", 0.6667, 0.3333, 0.4067], ["C", 0.8333, 0.6667, 0.4067], ["C", 0.8333, 0.1667, 0.4067], ["Si", 1.0, 0.5, 0.3667], ["Si", 0.1667, 0.8333, 0.3667], ["Si", 0.0, 0.0, 0.3667], ["Si", 0.1667, 0.3333, 0.3667], ["Si", 0.3333, 0.6667, 0.3667], ["Si", 0.3333, 0.1667, 0.3667], ["Si", 0.5, 0.5, 0.3667], ["Si", 0.6667, 0.8333, 0.3667], ["Si", 0.5, 1.0, 0.3667], ["Si", 0.6667, 0.3333, 0.3667], ["Si", 0.8333, 0.6667, 0.3667], ["Si", 0.8333, 0.1667, 0.3667], ["C", 0.1667, 0.6667, 0.3533], ["C", 0.3333, 0.0, 0.3533], ["C", 0.1667, 0.1667, 0.3533], ["C", 0.3333, 0.5, 0.3533], ["C", 0.5, 0.8333, 0.3533], ["C", 0.5, 0.3333, 0.3533], ["C", 0.6667, 0.6667, 0.3533], ["C", 0.8333, 0.0, 0.3533], ["C", 0.6667, 0.1667, 0.3533], ["C", 0.8333, 0.5, 0.3533], ["C", 0.0, 0.8333, 0.3533], ["C", 0.0, 0.3333, 0.3533], ["H", 0.1667, 0.6667, 0.3307], ["H", 0.3333, 0.0, 0.3307], ["H", 0.1667, 0.1667, 0.3307], ["H", 0.3333, 0.5, 0.3307], ["H", 0.5, 0.8333, 0.3307], ["H", 0.5, 0.3333, 0.3307], ["H", 0.6667, 0.6667, 0.3307], ["H", 0.8333, 0.0, 0.3307], ["H", 0.6667, 0.1667, 0.3307], ["H", 0.8333, 0.5, 0.3307], ["H", 0.0, 0.8333, 0.3307], ["H", 0.0, 0.3333, 0.3307], ["Si", 0.003, 0.5039, 0.0001], ["Si", 0.169, 0.8366, 0.0006], ["Si", 0.0017, 0.0047, 0.9989], ["Si", 0.1694, 0.3366, 0.9994], ["Si", 0.3331, 0.6692, 0.0005], ["Si", 0.3315, 0.1662, 0.9991], ["Si", 0.5028, 0.5006, 0.001], ["Si", 0.6644, 0.833, 0.0006], ["Si", 0.5034, 0.0031, 0.9995], ["Si", 0.6632, 0.3333, 0.0027], ["Si", 0.8371, 0.6689, 0.0015], ["Si", 0.8342, 0.1732, 0.9993], ["C", 0.1677, 0.6693, 0.0138], ["C", 0.3353, 0.0028, 0.013], ["C", 0.1671, 0.1689, 0.013], ["C", 0.3358, 0.5022, 0.0131], ["C", 0.5, 0.8348, 0.0137], ["C", 0.4964, 0.3328, 0.0139], ["C", 0.669, 0.668, 0.0137], ["C", 0.8332, 0.0029, 0.0118], ["C", 0.6685, 0.1693, 0.014], ["C", 0.8342, 0.5008, 0.014], ["C", 0.0014, 0.8376, 0.0131], ["C", 0.0027, 0.3367, 0.0127], ["Si", 0.167, 0.6671, 0.0534], ["Si", 0.3337, 0.0006, 0.053], ["Si", 0.1667, 0.1669, 0.053], ["Si", 0.3336, 0.5001, 0.0532], ["Si", 0.4998, 0.8337, 0.0533], ["Si", 0.4986, 0.3328, 0.0537], ["Si", 0.667, 0.6669, 0.0536], ["Si", 0.8334, 0.0007, 0.0527], ["Si", 0.6671, 0.1668, 0.0535], ["Si", 0.8339, 0.5001, 0.0537], ["Si", 0.0004, 0.8345, 0.0532], ["Si", 0.0005, 0.3339, 0.053], ["C", 0.1667, 0.5, 0.0665], ["C", 0.3333, 0.8333, 0.0665], ["C", 0.1667, 1.0, 0.0665], ["C", 0.3333, 0.3333, 0.0665], ["C", 0.5, 0.6667, 0.0665], ["C", 0.5, 0.1667, 0.0665], ["C", 0.6667, 0.5, 0.0665], ["C", 0.8333, 0.8333, 0.0665], ["C", 0.6667, 1.0, 0.0665], ["C", 0.8333, 0.3333, 0.0665], ["C", 0.0, 0.6667, 0.0665], ["C", 0.0, 0.1667, 0.0665], ["Si", 0.1667, 0.5, 0.1065], ["Si", 0.3333, 0.8333, 0.1065], ["Si", 0.1667, 1.0, 0.1065], ["Si", 0.3333, 0.3333, 0.1065], ["Si", 0.5, 0.6667, 0.1065], ["Si", 0.5, 0.1667, 0.1065], ["Si", 0.6667, 0.5, 0.1065], ["Si", 0.8333, 0.8333, 0.1065], ["Si", 0.6667, 1.0, 0.1065], ["Si", 0.8333, 0.3333, 0.1065], ["Si", 0.0, 0.6667, 0.1065], ["Si", 0.0, 0.1667, 0.1065], ["C", 0.1667, 0.6667, 0.1199], ["C", 0.3333, 0.0, 0.1199], ["C", 0.1667, 0.1667, 0.1199], ["C", 0.3333, 0.5, 0.1199], ["C", 0.5, 0.8333, 0.1199], ["C", 0.5, 0.3333, 0.1199], ["C", 0.6667, 0.6667, 0.1199], ["C", 0.8333, 0.0, 0.1199], ["C", 0.6667, 0.1667, 0.1199], ["C", 0.8333, 0.5, 0.1199], ["C", 0.0, 0.8333, 0.1199], ["C", 0.0, 0.3333, 0.1199], ["Si", 0.1667, 0.6667, 0.1598], ["Si", 0.3333, 0.0, 0.1598], ["Si", 0.1667, 0.1667, 0.1598], ["Si", 0.3333, 0.5, 0.1598], ["Si", 0.5, 0.8333, 0.1598], ["Si", 0.5, 0.3333, 0.1598], ["Si", 0.6667, 0.6667, 0.1598], ["Si", 0.8333, 0.0, 0.1598], ["Si", 0.6667, 0.1667, 0.1598], ["Si", 0.8333, 0.5, 0.1598], ["Si", 0.0, 0.8333, 0.1598], ["Si", 0.0, 0.3333, 0.1598], ["C", 1.0, 0.5, 0.173], ["C", 0.1667, 0.8333, 0.173], ["C", 0.0, 0.0, 0.173], ["C", 0.1667, 0.3333, 0.173], ["C", 0.3333, 0.6667, 0.173], ["C", 0.3333, 0.1667, 0.173], ["C", 0.5, 0.5, 0.173], ["C", 0.6667, 0.8333, 0.173], ["C", 0.5, 1.0, 0.173], ["C", 0.6667, 0.3333, 0.173], ["C", 0.8333, 0.6667, 0.173], ["C", 0.8333, 0.1667, 0.173], ["Si", 1.0, 0.5, 0.2131], ["Si", 0.1667, 0.8333, 0.2131], ["Si", 0.0, 0.0, 0.2131], ["Si", 0.1667, 0.3333, 0.2131], ["Si", 0.3333, 0.6667, 0.2131], ["Si", 0.3333, 0.1667, 0.2131], ["Si", 0.5, 0.5, 0.2131], ["Si", 0.6667, 0.8333, 0.2131], ["Si", 0.5, 1.0, 0.2131], ["Si", 0.6667, 0.3333, 0.2131], ["Si", 0.8333, 0.6667, 0.2131], ["Si", 0.8333, 0.1667, 0.2131], ["C", 0.1667, 0.6667, 0.2264], ["C", 0.3333, 0.0, 0.2264], ["C", 0.1667, 0.1667, 0.2264], ["C", 0.3333, 0.5, 0.2264], ["C", 0.5, 0.8333, 0.2264], ["C", 0.5, 0.3333, 0.2264], ["C", 0.6667, 0.6667, 0.2264], ["C", 0.8333, 0.0, 0.2264], ["C", 0.6667, 0.1667, 0.2264], ["C", 0.8333, 0.5, 0.2264], ["C", 0.0, 0.8333, 0.2264], ["C", 0.0, 0.3333, 0.2264], ["H", 0.1667, 0.6667, 0.249], ["H", 0.3333, 0.0, 0.249], ["H", 0.1667, 0.1667, 0.249], ["H", 0.3333, 0.5, 0.249], ["H", 0.5, 0.8333, 0.249], ["H", 0.5, 0.3333, 0.249], ["H", 0.6667, 0.6667, 0.249], ["H", 0.8333, 0.0, 0.249], ["H", 0.6667, 0.1667, 0.249], ["H", 0.8333, 0.5, 0.249], ["H", 0.0, 0.8333, 0.249], ["H", 0.0, 0.3333, 0.249], ["O", 0.7101, 0.0898, 0.8118], ["Ga", 0.4903, 0.6594, 0.9497], ["Ga", 0.6936, 0.7434, 0.7979], ["O", 0.7465, 0.878, 0.7691], ["Ga", 0.4523, 0.6345, 0.846], ["O", 0.8456, 0.6616, 0.9663], ["O", 0.5206, 0.5103, 0.9655], ["Ba", 0.8403, 0.5416, 0.8773], ["O", 0.6767, 0.8492, 0.6163], ["O", 0.1733, 0.8557, 0.6161], ["O", 0.1327, 0.1767, 0.9086], ["O", 0.8192, 0.1595, 0.6147], ["Ba", 0.9828, 0.9346, 0.8617], ["Ga", 0.1755, 0.9867, 0.7425], ["Ga", 0.536, 0.554, 0.8959], ["O", 0.2939, 0.3608, 0.6592], ["O", 0.6857, 0.6526, 0.7266], ["Ga", 0.6756, 0.95, 0.8404], ["O", 0.0094, 0.1556, 0.6627], ["O", 0.009, 0.4984, 0.6145], ["O", 0.8545, 0.4305, 0.818], ["O", 0.8334, 0.1879, 0.9645], ["Ga", 0.0144, 0.0154, 0.6862], ["Ga", 0.7334, 0.2587, 0.9436], ["O", 0.7803, 0.8684, 0.8269], ["Ga", 0.6792, 0.2521, 0.8194], ["O", 0.2121, 0.1609, 0.8483], ["Ba", 0.3659, 0.3342, 0.8037], ["O", 0.6557, 0.3185, 0.6152], ["O", 0.9353, 0.3593, 0.8795], ["O", 0.1039, 0.4989, 0.676], ["Ba", 0.1431, 0.4839, 0.9181], ["O", 0.4368, 0.7228, 0.7455], ["O", 0.6349, 0.0697, 0.7495], ["O", 0.4823, 0.1003, 0.6618], ["Ga", 0.7653, 0.0626, 0.7744], ["O", 0.3785, 0.8383, 0.788], ["O", 0.5156, 0.0138, 0.9659], ["O", 0.026, 0.752, 0.8324], ["Ga", 0.4508, 0.9149, 0.7519], ["Ba", 0.3489, 0.9667, 0.8273], ["O", 0.0097, 0.0199, 0.964], ["O", 0.4398, 0.6407, 0.913], ["O", 0.1591, 0.0061, 0.6569], ["O", 0.9499, 0.2139, 0.7754], ["O", 0.1822, 0.1028, 0.7113], ["Ga", 0.2756, 0.2857, 0.8783], ["Ba", 0.8022, 0.9796, 0.9268], ["O", 0.3152, 0.1711, 0.614], ["Ga", 0.6885, 0.5082, 0.9451], ["O", 0.9956, 0.8237, 0.745], ["Ba", 0.4702, 0.8281, 0.657], ["Ga", 0.3594, 0.6599, 0.7813], ["Ga", 0.1733, 0.1799, 0.9467], ["O", 0.3352, 0.6637, 0.9659], ["O", 0.1916, 0.4874, 0.7846], ["Ga", 0.757, 0.1967, 0.8806], ["Ga", 0.899, 0.616, 0.8096], ["O", 0.0734, 0.7101, 0.9111], ["Ga", 0.3263, 0.4774, 0.6277], ["Ba", 0.6682, 0.398, 0.7514], ["O", 0.702, 0.6363, 0.9174], ["Ga", 0.9977, 0.8187, 0.64], ["O", 0.4828, 0.8218, 0.8487], ["Ba", 0.8404, 0.2017, 0.7025], ["Ba", 0.3599, 0.9802, 0.9269], ["O", 0.1639, 0.3225, 0.6118], ["Ga", 0.1554, 0.172, 0.6375], ["Ga", 0.8309, 0.0046, 0.6386], ["O", 0.32, 0.1618, 0.9641], ["O", 0.1748, 0.3357, 0.9645], ["Ga", 0.2434, 0.2612, 0.7354], ["O", 0.6514, 0.8161, 0.966], ["O", 0.225, 0.1422, 0.7664], ["O", 0.4978, 0.5025, 0.6138], ["O", 0.3319, 0.6447, 0.6156], ["O", 0.789, 0.3492, 0.6643], ["O", 0.9984, 0.0163, 0.6136], ["Ga", 0.8303, 0.8347, 0.737], ["O", 0.3025, 0.9212, 0.7349], ["O", 0.873, 0.8668, 0.6614], ["Ga", 0.2258, 0.4381, 0.6869], ["O", 0.2873, 0.4604, 0.8581], ["O", 0.1628, 0.8322, 0.9662], ["O", 0.4226, 0.4209, 0.7434], ["O", 0.5325, 0.2354, 0.7983], ["Ga", 0.4944, 0.6038, 0.7259], ["Ga", 0.0124, 0.675, 0.947], ["O", 0.7072, 0.0424, 0.6612], ["O", 0.6627, 0.1258, 0.9149], ["O", 0.6453, 0.3326, 0.968], ["O", 0.4832, 0.0026, 0.6139], ["O", 0.8851, 0.9918, 0.7153], ["O", 0.623, 0.2003, 0.8564], ["O", 0.6004, 0.6126, 0.8599], ["O", 0.7462, 0.6063, 0.7914], ["O", 0.9323, 0.4501, 0.743], ["O", 0.7968, 0.0483, 0.8703], ["Ba", 0.0865, 0.6776, 0.7126], ["O", 0.4885, 0.6346, 0.8052], ["Ga", 0.6653, 0.18, 0.641], ["Ga", 0.0492, 0.3881, 0.7569], ["Ga", 0.3349, 0.0348, 0.6365], ["O", 0.7933, 0.4348, 0.9256], ["O", 0.1432, 0.3551, 0.7239], ["O", 0.4102, 0.5977, 0.692], ["Ga", 0.9667, 0.4952, 0.6511], ["Ba", 0.6688, 0.5198, 0.6557], ["O", 0.0089, 0.5162, 0.9656], ["Ba", 0.0291, 0.323, 0.8302], ["O", 0.973, 0.6652, 0.664], ["O", 0.4361, 0.3564, 0.9001], ["O", 0.8493, 0.6833, 0.6148]]}, "structure_after_r2scan": {"lattice_angstrom": [[9.228, 5.328, 0.0], [-9.228, 5.328, 0.0], [0.0, 0.0, 47.272]], "sites_fractional": [["Si", 0.999, 0.4978, 0.5806], ["Si", 0.1675, 0.8352, 0.5803], ["Si", 0.9976, 0.0009, 0.5784], ["Si", 0.1613, 0.328, 0.577], ["Si", 0.3317, 0.6622, 0.5803], ["Si", 0.3309, 0.1676, 0.5786], ["Si", 0.5024, 0.4998, 0.5787], ["Si", 0.6676, 0.8338, 0.5813], ["Si", 0.4967, 0.9982, 0.5794], ["Si", 0.6649, 0.3286, 0.5807], ["Si", 0.8363, 0.6675, 0.5803], ["Si", 0.8291, 0.1639, 0.58], ["C", 0.1668, 0.6669, 0.5676], ["C", 0.3319, 0.0005, 0.5662], ["C", 0.1647, 0.1645, 0.565], ["C", 0.3321, 0.4973, 0.5661], ["C", 0.4984, 0.8305, 0.5675], ["C", 0.5001, 0.3323, 0.5665], ["C", 0.6684, 0.6675, 0.5671], ["C", 0.8311, 0.9989, 0.5662], ["C", 0.6642, 0.1639, 0.5663], ["C", 0.832, 0.4981, 0.5673], ["C", 0.001, 0.8343, 0.5666], ["C", 0.9964, 0.3311, 0.5662], ["Si", 0.1668, 0.6669, 0.5271], ["Si", 0.3329, 1.0, 0.5264], ["Si", 0.1662, 0.1659, 0.5257], ["Si", 0.3333, 0.4999, 0.5263], ["Si", 0.4998, 0.8326, 0.5271], ["Si", 0.5004, 0.3331, 0.5265], ["Si", 0.6673, 0.6671, 0.5269], ["Si", 0.8324, 0.9996, 0.5265], ["Si", 0.6664, 0.1663, 0.5266], ["Si", 0.8329, 0.4994, 0.5271], ["Si", 0.0002, 0.8333, 0.5266], ["Si", 0.9986, 0.3327, 0.5264], ["C", 0.1667, 0.5, 0.5132], ["C", 0.3333, 0.8333, 0.5132], ["C", 0.1667, 1.0, 0.5132], ["C", 0.3333, 0.3333, 0.5132], ["C", 0.5, 0.6667, 0.5132], ["C", 0.5, 0.1667, 0.5132], ["C", 0.6667, 0.5, 0.5132], ["C", 0.8333, 0.8333, 0.5132], ["C", 0.6667, 1.0, 0.5132], ["C", 0.8333, 0.3333, 0.5132], ["C", 0.0, 0.6667, 0.5132], ["C", 0.0, 0.1667, 0.5132], ["Si", 0.1667, 0.5, 0.4732], ["Si", 0.3333, 0.8333, 0.4732], ["Si", 0.1667, 1.0, 0.4732], ["Si", 0.3333, 0.3333, 0.4732], ["Si", 0.5, 0.6667, 0.4732], ["Si", 0.5, 0.1667, 0.4732], ["Si", 0.6667, 0.5, 0.4732], ["Si", 0.8333, 0.8333, 0.4732], ["Si", 0.6667, 1.0, 0.4732], ["Si", 0.8333, 0.3333, 0.4732], ["Si", 0.0, 0.6667, 0.4732], ["Si", 0.0, 0.1667, 0.4732], ["C", 0.1667, 0.6667, 0.4598], ["C", 0.3333, 0.0, 0.4598], ["C", 0.1667, 0.1667, 0.4598], ["C", 0.3333, 0.5, 0.4598], ["C", 0.5, 0.8333, 0.4598], ["C", 0.5, 0.3333, 0.4598], ["C", 0.6667, 0.6667, 0.4598], ["C", 0.8333, 0.0, 0.4598], ["C", 0.6667, 0.1667, 0.4598], ["C", 0.8333, 0.5, 0.4598], ["C", 0.0, 0.8333, 0.4598], ["C", 0.0, 0.3333, 0.4598], ["Si", 0.1667, 0.6667, 0.4199], ["Si", 0.3333, 0.0, 0.4199], ["Si", 0.1667, 0.1667, 0.4199], ["Si", 0.3333, 0.5, 0.4199], ["Si", 0.5, 0.8333, 0.4199], ["Si", 0.5, 0.3333, 0.4199], ["Si", 0.6667, 0.6667, 0.4199], ["Si", 0.8333, 0.0, 0.4199], ["Si", 0.6667, 0.1667, 0.4199], ["Si", 0.8333, 0.5, 0.4199], ["Si", 0.0, 0.8333, 0.4199], ["Si", 0.0, 0.3333, 0.4199], ["C", 1.0, 0.5, 0.4067], ["C", 0.1667, 0.8333, 0.4067], ["C", 0.0, 0.0, 0.4067], ["C", 0.1667, 0.3333, 0.4067], ["C", 0.3333, 0.6667, 0.4067], ["C", 0.3333, 0.1667, 0.4067], ["C", 0.5, 0.5, 0.4067], ["C", 0.6667, 0.8333, 0.4067], ["C", 0.5, 1.0, 0.4067], ["C", 0.6667, 0.3333, 0.4067], ["C", 0.8333, 0.6667, 0.4067], ["C", 0.8333, 0.1667, 0.4067], ["Si", 1.0, 0.5, 0.3667], ["Si", 0.1667, 0.8333, 0.3667], ["Si", 0.0, 0.0, 0.3667], ["Si", 0.1667, 0.3333, 0.3667], ["Si", 0.3333, 0.6667, 0.3667], ["Si", 0.3333, 0.1667, 0.3667], ["Si", 0.5, 0.5, 0.3667], ["Si", 0.6667, 0.8333, 0.3667], ["Si", 0.5, 1.0, 0.3667], ["Si", 0.6667, 0.3333, 0.3667], ["Si", 0.8333, 0.6667, 0.3667], ["Si", 0.8333, 0.1667, 0.3667], ["C", 0.1667, 0.6667, 0.3533], ["C", 0.3333, 0.0, 0.3533], ["C", 0.1667, 0.1667, 0.3533], ["C", 0.3333, 0.5, 0.3533], ["C", 0.5, 0.8333, 0.3533], ["C", 0.5, 0.3333, 0.3533], ["C", 0.6667, 0.6667, 0.3533], ["C", 0.8333, 0.0, 0.3533], ["C", 0.6667, 0.1667, 0.3533], ["C", 0.8333, 0.5, 0.3533], ["C", 0.0, 0.8333, 0.3533], ["C", 0.0, 0.3333, 0.3533], ["H", 0.1667, 0.6667, 0.3307], ["H", 0.3333, 0.0, 0.3307], ["H", 0.1667, 0.1667, 0.3307], ["H", 0.3333, 0.5, 0.3307], ["H", 0.5, 0.8333, 0.3307], ["H", 0.5, 0.3333, 0.3307], ["H", 0.6667, 0.6667, 0.3307], ["H", 0.8333, 0.0, 0.3307], ["H", 0.6667, 0.1667, 0.3307], ["H", 0.8333, 0.5, 0.3307], ["H", 0.0, 0.8333, 0.3307], ["H", 0.0, 0.3333, 0.3307], ["Si", 0.0019, 0.5025, 0.9998], ["Si", 0.1695, 0.8359, 0.0003], ["Si", 0.0015, 0.0023, 0.9992], ["Si", 0.1689, 0.3354, 0.9995], ["Si", 0.3324, 0.6679, 0.9999], ["Si", 0.3325, 0.1659, 0.9993], ["Si", 0.5027, 0.4983, 0.0009], ["Si", 0.6628, 0.8302, 0.9998], ["Si", 0.5053, 0.0063, 0.9994], ["Si", 0.6641, 0.3328, 0.0035], ["Si", 0.8358, 0.6664, 0.0011], ["Si", 0.8347, 0.1703, 0.9991], ["C", 0.1675, 0.6683, 0.0134], ["C", 0.3358, 0.002, 0.0128], ["C", 0.1671, 0.1679, 0.013], ["C", 0.3356, 0.5015, 0.0128], ["C", 0.4997, 0.8354, 0.0128], ["C", 0.4965, 0.3317, 0.0143], ["C", 0.6687, 0.6668, 0.0134], ["C", 0.8323, 0.9999, 0.0116], ["C", 0.6699, 0.1686, 0.0142], ["C", 0.8344, 0.5003, 0.0141], ["C", 0.0012, 0.8354, 0.0128], ["C", 0.0023, 0.3355, 0.0125], ["Si", 0.167, 0.6669, 0.0532], ["Si", 0.3338, 0.0003, 0.053], ["Si", 0.1668, 0.1668, 0.053], ["Si", 0.3336, 0.5, 0.0531], ["Si", 0.4997, 0.8339, 0.0529], ["Si", 0.4983, 0.3327, 0.0538], ["Si", 0.6671, 0.6667, 0.0534], ["Si", 0.833, 0.9999, 0.0526], ["Si", 0.6674, 0.1665, 0.0536], ["Si", 0.834, 0.5001, 0.0537], ["Si", 0.0001, 0.8339, 0.0531], ["Si", 0.0003, 0.3337, 0.0529], ["C", 0.1667, 0.5, 0.0665], ["C", 0.3333, 0.8333, 0.0665], ["C", 0.1667, 1.0, 0.0665], ["C", 0.3333, 0.3333, 0.0665], ["C", 0.5, 0.6667, 0.0665], ["C", 0.5, 0.1667, 0.0665], ["C", 0.6667, 0.5, 0.0665], ["C", 0.8333, 0.8333, 0.0665], ["C", 0.6667, 1.0, 0.0665], ["C", 0.8333, 0.3333, 0.0665], ["C", 0.0, 0.6667, 0.0665], ["C", 0.0, 0.1667, 0.0665], ["Si", 0.1667, 0.5, 0.1065], ["Si", 0.3333, 0.8333, 0.1065], ["Si", 0.1667, 1.0, 0.1065], ["Si", 0.3333, 0.3333, 0.1065], ["Si", 0.5, 0.6667, 0.1065], ["Si", 0.5, 0.1667, 0.1065], ["Si", 0.6667, 0.5, 0.1065], ["Si", 0.8333, 0.8333, 0.1065], ["Si", 0.6667, 1.0, 0.1065], ["Si", 0.8333, 0.3333, 0.1065], ["Si", 0.0, 0.6667, 0.1065], ["Si", 0.0, 0.1667, 0.1065], ["C", 0.1667, 0.6667, 0.1199], ["C", 0.3333, 0.0, 0.1199], ["C", 0.1667, 0.1667, 0.1199], ["C", 0.3333, 0.5, 0.1199], ["C", 0.5, 0.8333, 0.1199], ["C", 0.5, 0.3333, 0.1199], ["C", 0.6667, 0.6667, 0.1199], ["C", 0.8333, 0.0, 0.1199], ["C", 0.6667, 0.1667, 0.1199], ["C", 0.8333, 0.5, 0.1199], ["C", 0.0, 0.8333, 0.1199], ["C", 0.0, 0.3333, 0.1199], ["Si", 0.1667, 0.6667, 0.1598], ["Si", 0.3333, 0.0, 0.1598], ["Si", 0.1667, 0.1667, 0.1598], ["Si", 0.3333, 0.5, 0.1598], ["Si", 0.5, 0.8333, 0.1598], ["Si", 0.5, 0.3333, 0.1598], ["Si", 0.6667, 0.6667, 0.1598], ["Si", 0.8333, 0.0, 0.1598], ["Si", 0.6667, 0.1667, 0.1598], ["Si", 0.8333, 0.5, 0.1598], ["Si", 0.0, 0.8333, 0.1598], ["Si", 0.0, 0.3333, 0.1598], ["C", 1.0, 0.5, 0.173], ["C", 0.1667, 0.8333, 0.173], ["C", 0.0, 0.0, 0.173], ["C", 0.1667, 0.3333, 0.173], ["C", 0.3333, 0.6667, 0.173], ["C", 0.3333, 0.1667, 0.173], ["C", 0.5, 0.5, 0.173], ["C", 0.6667, 0.8333, 0.173], ["C", 0.5, 1.0, 0.173], ["C", 0.6667, 0.3333, 0.173], ["C", 0.8333, 0.6667, 0.173], ["C", 0.8333, 0.1667, 0.173], ["Si", 1.0, 0.5, 0.2131], ["Si", 0.1667, 0.8333, 0.2131], ["Si", 0.0, 0.0, 0.2131], ["Si", 0.1667, 0.3333, 0.2131], ["Si", 0.3333, 0.6667, 0.2131], ["Si", 0.3333, 0.1667, 0.2131], ["Si", 0.5, 0.5, 0.2131], ["Si", 0.6667, 0.8333, 0.2131], ["Si", 0.5, 1.0, 0.2131], ["Si", 0.6667, 0.3333, 0.2131], ["Si", 0.8333, 0.6667, 0.2131], ["Si", 0.8333, 0.1667, 0.2131], ["C", 0.1667, 0.6667, 0.2264], ["C", 0.3333, 0.0, 0.2264], ["C", 0.1667, 0.1667, 0.2264], ["C", 0.3333, 0.5, 0.2264], ["C", 0.5, 0.8333, 0.2264], ["C", 0.5, 0.3333, 0.2264], ["C", 0.6667, 0.6667, 0.2264], ["C", 0.8333, 0.0, 0.2264], ["C", 0.6667, 0.1667, 0.2264], ["C", 0.8333, 0.5, 0.2264], ["C", 0.0, 0.8333, 0.2264], ["C", 0.0, 0.3333, 0.2264], ["H", 0.1667, 0.6667, 0.249], ["H", 0.3333, 0.0, 0.249], ["H", 0.1667, 0.1667, 0.249], ["H", 0.3333, 0.5, 0.249], ["H", 0.5, 0.8333, 0.249], ["H", 0.5, 0.3333, 0.249], ["H", 0.6667, 0.6667, 0.249], ["H", 0.8333, 0.0, 0.249], ["H", 0.6667, 0.1667, 0.249], ["H", 0.8333, 0.5, 0.249], ["H", 0.0, 0.8333, 0.249], ["H", 0.0, 0.3333, 0.249], ["O", 0.7095, 0.0573, 0.8116], ["Ga", 0.4826, 0.6448, 0.9496], ["Ga", 0.6927, 0.7133, 0.7978], ["O", 0.7505, 0.85, 0.7693], ["Ga", 0.4502, 0.6034, 0.8462], ["O", 0.8423, 0.6545, 0.9656], ["O", 0.5178, 0.502, 0.9655], ["Ba", 0.8224, 0.5058, 0.8776], ["O", 0.6759, 0.8435, 0.6159], ["O", 0.1742, 0.8521, 0.6156], ["O", 0.1295, 0.1688, 0.9098], ["O", 0.8174, 0.1539, 0.6146], ["Ba", 0.9745, 0.8939, 0.8628], ["Ga", 0.181, 0.9661, 0.7421], ["Ga", 0.5273, 0.522, 0.8969], ["O", 0.298, 0.3527, 0.6586], ["O", 0.6901, 0.6299, 0.7264], ["Ga", 0.6734, 0.9193, 0.8407], ["O", 0.0132, 0.1466, 0.6636], ["O", 0.0093, 0.4945, 0.6143], ["O", 0.8462, 0.3942, 0.8176], ["O", 0.8315, 0.1775, 0.9642], ["Ga", 0.0182, 0.0012, 0.6855], ["Ga", 0.698, 0.2136, 0.9454], ["O", 0.7759, 0.8346, 0.8274], ["Ga", 0.6727, 0.2149, 0.8192], ["O", 0.2043, 0.1238, 0.8504], ["Ba", 0.364, 0.3026, 0.8051], ["O", 0.658, 0.315, 0.6151], ["O", 0.9242, 0.3289, 0.8794], ["O", 0.1144, 0.4905, 0.6753], ["Ba", 0.123, 0.4612, 0.9199], ["O", 0.4397, 0.697, 0.7468], ["O", 0.6341, 0.0389, 0.7499], ["O", 0.49, 0.1038, 0.6615], ["Ga", 0.7666, 0.0327, 0.7742], ["O", 0.3684, 0.8062, 0.7884], ["O", 0.5233, 0.0318, 0.9652], ["O", 0.0205, 0.7173, 0.8323], ["Ga", 0.4491, 0.8859, 0.7529], ["Ba", 0.342, 0.9317, 0.8288], ["O", 0.0107, 0.0147, 0.9642], ["O", 0.4247, 0.6025, 0.9133], ["O", 0.1633, 0.0004, 0.6565], ["O", 0.9498, 0.1858, 0.7751], ["O", 0.1862, 0.0834, 0.7113], ["Ga", 0.2668, 0.2586, 0.8788], ["Ba", 0.8092, 0.9645, 0.927], ["O", 0.3158, 0.1666, 0.6138], ["Ga", 0.6898, 0.489, 0.9451], ["O", 0.0008, 0.8037, 0.7446], ["Ba", 0.468, 0.82, 0.657], ["Ga", 0.3571, 0.6304, 0.7822], ["Ga", 0.1727, 0.1762, 0.9477], ["O", 0.3328, 0.6609, 0.9651], ["O", 0.1898, 0.4573, 0.785], ["Ga", 0.7476, 0.164, 0.8814], ["Ga", 0.8925, 0.5804, 0.81], ["O", 0.0554, 0.7006, 0.9105], ["Ga", 0.3267, 0.4732, 0.6275], ["Ba", 0.663, 0.3654, 0.7509], ["O", 0.698, 0.6113, 0.9167], ["Ga", 0.0029, 0.8086, 0.6395], ["O", 0.4801, 0.7902, 0.8486], ["Ba", 0.8432, 0.1837, 0.7018], ["Ba", 0.3544, 0.9843, 0.9261], ["O", 0.1645, 0.3191, 0.612], ["Ga", 0.1567, 0.1666, 0.637], ["Ga", 0.831, 0.9935, 0.6378], ["O", 0.3219, 0.1608, 0.9641], ["O", 0.1729, 0.3323, 0.9646], ["Ga", 0.2459, 0.2404, 0.7354], ["O", 0.6444, 0.8083, 0.965], ["O", 0.2305, 0.1214, 0.7662], ["O", 0.4979, 0.499, 0.6137], ["O", 0.3327, 0.6411, 0.6156], ["O", 0.7976, 0.3405, 0.6643], ["O", 0.9982, 0.0154, 0.6134], ["Ga", 0.8353, 0.8127, 0.7365], ["O", 0.3065, 0.8978, 0.7343], ["O", 0.8769, 0.8562, 0.6605], ["Ga", 0.231, 0.4244, 0.687], ["O", 0.2827, 0.427, 0.8566], ["O", 0.1664, 0.834, 0.9656], ["O", 0.4261, 0.3987, 0.7429], ["O", 0.5267, 0.1995, 0.7982], ["Ga", 0.4992, 0.583, 0.7261], ["Ga", 0.0144, 0.6778, 0.9475], ["O", 0.7076, 0.0303, 0.6608], ["O", 0.6494, 0.0875, 0.9147], ["O", 0.6458, 0.3278, 0.9692], ["O", 0.483, 0.9983, 0.614], ["O", 0.8878, 0.9709, 0.7152], ["O", 0.6133, 0.1589, 0.8559], ["O", 0.5946, 0.5785, 0.8607], ["O", 0.7426, 0.574, 0.7914], ["O", 0.9318, 0.4236, 0.7434], ["O", 0.7954, 0.021, 0.8702], ["Ba", 0.0857, 0.6539, 0.713], ["O", 0.4875, 0.6045, 0.8054], ["Ga", 0.6708, 0.1747, 0.6402], ["Ga", 0.0488, 0.3613, 0.7571], ["Ga", 0.3407, 0.0341, 0.6361], ["O", 0.763, 0.3868, 0.924], ["O", 0.1465, 0.3357, 0.7238], ["O", 0.4148, 0.5845, 0.6927], ["Ga", 0.9741, 0.4866, 0.651], ["Ba", 0.6708, 0.5088, 0.6537], ["O", 0.0065, 0.5158, 0.9651], ["Ba", 0.0204, 0.288, 0.8309], ["O", 0.9842, 0.6584, 0.6639], ["O", 0.4332, 0.3229, 0.8986], ["O", 0.8512, 0.6779, 0.6146]]}, "definitions": "The barrier for holes is the channel's valence edge less the insulator's, and that for electrons is the insulator's conduction edge less the channel's. By our own rule, the glass's valence edge passes over one filled level for every 20 anions, which in oxides usually puts it 0.2 to 0.7 eV under the highest, and with nitrogen can put it further. Its conduction edge passes over up to as many empty levels that are spread over fewer than ten atoms.", "run_times": ["r²SCAN and HSE06 on the channel's crystal (8 atoms): 8 s on 16 vCPUs (Intel Xeon).", "melt, quench and vibrations of the glass with PET-MAD, 6 runs (113 atoms): 2,467 to 2,678 s each on 4 vCPUs (AMD EPYC).", "r²SCAN relaxation of the glass in the DFT code, 6 runs (113 atoms): 236 to 598 s each on 16 vCPUs (AMD EPYC, Intel Xeon).", "levels of the glass in the DFT code, once with HSE06 and twice with dielectric-dependent PBE0, 6 runs (113 atoms): 511 to 1,018 s each on 16 vCPUs (AMD EPYC, Intel Xeon).", "melt and quench of the insulator on the channel with PET-MAD, 10 runs (281 atoms): 653 to 2,136 s each on 16 vCPUs (AMD EPYC, Intel Xeon).", "r²SCAN relaxation of the stack in the DFT code, 10 runs (377 atoms): 212 to 512 s each on 16 vCPUs (Intel Xeon)."]}